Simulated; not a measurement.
{"formula": "Mo3Ge0.75Ga0.25", "space_group": "Pm-3n", "property": "random alloy", "of": {"alloy": "Mo3Ge1-xGax", "x": 0.25}, "method": {"name": "r²SCAN on a special quasirandom cell of 64 atoms, at 0 K and without the entropy of mixing", "program": "The DFT code, and icet 4.0 for the arrangement", "known_error": "We have no test on such alloys, and in our tests on eight alloys of two metals, the mixing energy missed the measured or fitted one by 17 meV per atom on average, and by 48 in Cu–Au."}, "notes": ["Neither end member was found to have moments, and the cell was calculated without spin.", "The cell holds only 4 Ga atoms, so it is a rough stand-in for a random alloy.", "The distances are means over each shared site's 12 nearest atoms."], "values": {"mixing_energy_meV_per_atom": -3.9, "interaction_parameter_eV_per_shared_site": -0.083, "formation_energy_eV_per_atom": -0.167, "density_g_per_cm3": 9.94, "volume_Å3_per_atom": 15.03, "volume_above_vegards_law_percent": 0.0, "mean_nearest_neighbour_distances_Å": {"Mo–Ge": 2.76, "Mo–Ga": 2.76}}, "structure": {"cell": {"a": 4.935}, "sites": [["Mo", "6c", 0.25, 0, 0.5], [{"Ge": 0.75, "Ga": 0.25}, "2a", 0, 0, 0]], "relaxed_in": "r²SCAN", "starting_structure": "one between the relaxed Mo3Ge and Mo3Ga, both begun in the structure of Mo3Ge, which is a calculated one from the Materials Project"}, "ground_state": {"method": "r²SCAN", "program": "dft", "energy_above_hull_meV_per_atom": 1}, "notes_on_the_results": {"notes": ["Among measured and predicted phases the hull is of Mo3Ge (Pm-3n) and Mo6GaGe (Pm-3), and lies 5 meV per atom below the end members in this structure, from which the mixing energy is taken.", "The mixing energy takes the end members on the cell's own k-points, and would be −5.2 meV per atom with them on their usual meshes. In our tests on small cells of metals, the k-points left errors of up to 4 meV per atom in the mixing energy.", "The structure is the supercell's average, in Mo3Ge's symmetry, and the atoms lie up to 0.00 Å from its sites. A learned potential took the relaxation's first steps, and DFT finished it.", "The formation energy is relative to bcc Mo, diamond Ge and α-Ga."]}, "run_times": {"this_property": ["r²SCAN single point, 5 runs (8 atoms): from 4 s (5×5×5 k-mesh, spin-polarised) to 8 s (686 k-points) on 4 vCPUs, summing to 27 s.", "r²SCAN relaxation (8 atoms, 500 k-points, 5 steps): 11 s on 4 vCPUs (Intel Xeon 6975P-C).", "r²SCAN single point with band energies (8 atoms, 500 k-points, bands at 100 k-points): 13 s on 4 vCPUs (Intel Xeon Platinum 8259CL).", "The learned potential PET-MAD, first guess at the structure, which DFT may not use (8 atoms): 13 s on 4 vCPUs (Intel Xeon).", "r²SCAN single point, 7 runs (8 atoms): from 5 s (256 k-points, light settings) to 28 s (800 k-points) on 4 vCPUs (AMD EPYC), summing to 93 s.", "r²SCAN single point (64 atoms, 100 k-points): 2.4 min on 16 vCPUs (AMD EPYC).", "r²SCAN relaxation (8 atoms, 500 k-points, 4 steps): 11 s on 4 vCPUs (AMD EPYC).", "r²SCAN relaxation (64 atoms, 48 k-points, 4 steps): 2.6 min on 16 vCPUs (AMD EPYC).", "r²SCAN single point with band energies (8 atoms, 500 k-points, bands at 100 k-points): 14 s on 4 vCPUs (AMD EPYC).", "The learned potential PET-MAD, relaxations of the shaken end members, with the choice of their supercell (64 atoms): 26 s on 4 vCPUs (AMD EPYC).", "icet and the learned potential PET-MAD, search for a special quasirandom structure, and its relaxation to start DFT from (64 atoms): 29 s on 4 vCPUs (AMD EPYC).", "Together these used 96 vCPU-minutes.", "Its runs, timed or not, include those on its pure end members."]}}